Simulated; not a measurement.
{"formula": "LuMoO4Br", "space_group": "P-1", "property": "effective masses", "method": {"name": "r²SCAN without spin–orbit coupling or phonons, as the bare bands' conductivity masses, averaged over each edge's carriers at 300 K", "program": "The DFT code and BoltzTraP2 26.3.1", "known_error": "In our tests against HSE06 with spin–orbit coupling, r²SCAN's mean masses were 8% off for the electrons of 12 semiconductors and 13% off for the holes of nine, which were mostly too light."}, "notes": ["A carrier's mass is the harmonic mean over directions.", "The distance to the next band is the least at one k-point, among the states within 0.1 eV of the edge.", "r²SCAN puts lutetium's filled 4f level too high, so it may form the valence top here or mix into it, where a real crystal's doesn't.", "Values are capped at 50 mₑ. A heavier mass is only rough, and the interpolation's noise can make it far too light.", "Coordinates of k are in the reciprocal axes of the conventional cell.", "The remaining notes are on the crystal's structure and ground state.", "The gap in r²SCAN is typically 20 to 30% too narrow, by our tests."], "values": {"electron_mass_mₑ": 2.0, "electron_masses_by_direction_mₑ": {"at 21° from [1−11]": 1.6, "at 19° from [110]": 2.2, "at 19° from [1−1−1]": 2.6}, "electron_density_of_states_mass_mₑ": 1.9, "effective_density_of_conduction_states_at_300_K_per_cm3": 6.7e+19, "conduction_bottom_at": "zone-boundary point k = (0.5, 0, −0.5)", "distance_to_the_next_conduction_band_eV": 0.1, "hole_mass_mₑ": 1.2, "hole_masses_by_direction_mₑ": {"along a": 0.39, "normal to the ac plane": "over 50", "at 16° from the normal to the ab plane": "over 50"}, "hole_density_of_states_mass_mₑ": 5.8, "effective_density_of_valence_states_at_300_K_per_cm3": 3.5e+20, "valence_top_at": "zone-boundary point k = (0, 0.5, −0.5)", "distance_to_the_next_valence_band_eV": 0.48}, "structure": {"cell": {"a": 6.898, "b": 7.149, "c": 10.682, "alpha": 102.41, "beta": 108.07, "gamma": 95.56}, "sites": [["Lu", "2i", 0.1231, 0.3335, 0.2339], ["Lu", "2i", 0.1693, 0.0949, 0.7308], ["Mo", "2i", 0.2249, 0.8171, 0.1342], ["Mo", "2i", 0.2713, 0.582, 0.6269], ["O", "2i", 0.0893, 0.0093, 0.1859], ["O", "2i", 0.1546, 0.625, 0.1992], ["O", "2i", 0.1569, 0.7754, 0.7043], ["O", "2i", 0.1517, 0.7365, 0.9571], ["O", "2i", 0.1669, 0.5006, 0.4477], ["O", "2i", 0.2295, 0.3877, 0.6969], ["O", "2i", 0.4622, 0.3468, 0.331], ["O", "2i", 0.4932, 0.8952, 0.204], ["Br", "2i", 0.2345, 0.9881, 0.4776], ["Br", "2i", 0.3132, 0.2782, 0.0148]], "relaxed_in": "r²SCAN", "starting_structure": "a calculated one from the Materials Project"}, "ground_state": {"method": "r²SCAN", "program": "dft", "energy_above_hull_meV_per_atom": 0, "magnetic_order": "none"}, "notes_on_the_results": {"notes": ["Holes, whose edge lies at the zone-boundary point k = (0, 0.5, −0.5): 0.39 mₑ along a, 530 normal to the ac plane and 1000 at 16° from the normal to the ab plane, with a harmonic mean of 1.16. Their density-of-states mass, with all bands and valleys, is 5.79 mₑ. At the edge's own wavevector, the next band lies 0.60 eV lower. Among the states within 0.1 eV of the edge, that vertical distance falls to about 0.48 eV."]}, "run_times": {"this_property": ["r²SCAN single point with band energies, 6 runs (28 atoms, 24 k-points): from 8 s (bands at 1 k-point) to 81 s (bands at 320 k-points) on 16 vCPUs (AMD EPYC), summing to 4.9 min.", "BoltzTraP2, band interpolation and Boltzmann transport (28 atoms, 6 bands, 590 irreducible k-points): 5 s on 4 vCPUs (AMD EPYC).", "Together these used 79 vCPU-minutes."]}}